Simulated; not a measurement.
{"formula": "Fe4GaSb12", "space_group": "Im-3", "property": "altermagnetism and spin splitting", "method": {"name": "r²SCAN", "program": "dft", "known_error": "Its classing of a given order agreed with a second analysis for all 137 antiferromagnets in our tests, so it is as sure as the calculated order and structure."}, "notes": ["In the calculated order, spins are opposed in all of the Fe–Fe pairs at 4.61 Å and in none at 6.52 Å. The real crystal's pattern can be another.", "The values leave out spin–orbit coupling.", "The remaining notes are on the crystal's structure and ground state.", "r²SCAN puts the magnetic metals Cr, Fe and Co too low in energy beside many of their compounds, so one that has been made can seem unstable, most of all where that element is among its competing phases.", "r²SCAN can give a metal moments that are too large, or that the real one lacks, and can choose the wrong order."], "values": {"is_altermagnet": false, "largest_spin_moment_within_a_sphere_μB": 1.67, "best_other_order_less_best_altermagnet_meV_per_magnetic_atom": -16}, "structure": {"cell": {"a": 9.217}, "sites": [["Fe", "8c", 0.25, 0.25, 0.25], ["Ga", "2a", 0, 0, 0], ["Sb", "24g", 0, 0.158, 0.337]], "relaxed_in": "r²SCAN", "starting_structure": "a calculated one from the Alexandria database"}, "ground_state": {"method": "r²SCAN", "program": "dft", "energy_above_hull_meV_per_atom": 103, "magnetic_order": "antiferromagnetic"}, "notes_on_the_results": {"notes": ["It isn't an altermagnet, since a translation takes one spin's atoms to the other's, which makes the two spins' bands the same at every k-point. Of the orders that were searched, the best altermagnet lies 16 meV per Fe higher. That compares the best order of each sort on the structure and k-points of the search's rougher runs, and so leaves out what each gains by relaxing."]}}